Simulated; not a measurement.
{"formula": "C14H10N8S2", "space_group": "P-1", "property": "effective masses", "method": {"name": "r²SCAN+rVV10 without spin–orbit coupling or phonons, as the bare bands' conductivity masses, averaged over each edge's carriers at 300 K", "program": "The DFT code and BoltzTraP2 26.3.1"}, "notes": ["A carrier's mass is the harmonic mean over directions.", "The distance to the next band is the least at one k-point, among the states within 0.1 eV of the edge.", "A density-of-states mass gives the effective density of states at 300 K, and can lie under the conductivity mass where a band isn't parabolic.", "Values are capped at 50 mₑ. A heavier mass is only rough, and the interpolation's noise can make it far too light.", "Coordinates of k are in the reciprocal axes of the conventional cell.", "The remaining notes are on the crystal's structure and ground state.", "In a crystal of molecules, the gap in r²SCAN+rVV10 was typically 35 to 45% narrower than by G₀W₀ in our tests."], "caution": "Some of these results are doubtful; see the notes after them.", "values": {"electron_mass_mₑ": 12, "electron_masses_by_direction_mₑ": {"at 7° from [11−1]": 6.8, "at 24° from [011]": 12, "at 31° from the normal to the bc plane": "over 50"}, "electron_density_of_states_mass_mₑ": 7.2, "effective_density_of_conduction_states_at_300_K_per_cm3": 4.9e+20, "conduction_bottom_at": "zone-boundary point k = (0, 0.5, 0.5)", "distance_to_the_next_conduction_band_eV": 0.12, "hole_mass_mₑ": 7.0, "hole_masses_by_direction_mₑ": {"at 7° from a": 3.3, "at 11° from the normal to the ac plane": 8.1, "normal to the ab plane": "over 50"}, "hole_density_of_states_mass_mₑ": 6.1, "effective_density_of_valence_states_at_300_K_per_cm3": 3.8e+20, "valence_top_at": "zone-boundary point k = (0.5, 0.5, 0.5)", "distance_to_the_next_valence_band_eV": 0.06}, "structure": {"cell": {"a": 7.149, "b": 9.24, "c": 11.613, "alpha": 81.54, "beta": 89.99, "gamma": 73.3}, "sites": [["C", "2i", 0.0009, 0.4025, 0.3761], ["C", "2i", 0.0317, 0.4443, 0.6689], ["C", "2i", 0.119, 0.6231, 0.3323], ["C", "2i", 0.1701, 0.6306, 0.0234], ["C", "2i", 0.1864, 0.319, 0.4219], ["C", "2i", 0.1909, 0.0459, 0.4169], ["C", "2i", 0.2137, 0.7685, 0.9983], ["C", "2i", 0.2403, 0.5159, 0.9556], ["C", "2i", 0.3029, 0.5381, 0.3801], ["C", "2i", 0.3263, 0.7898, 0.9033], ["C", "2i", 0.3383, 0.3844, 0.4257], ["C", "2i", 0.353, 0.5394, 0.861], ["C", "2i", 0.3945, 0.6778, 0.8331], ["C", "2i", 0.464, 0.0357, 0.1577], ["H", "2i", 0.115, 0.6517, 0.623], ["H", "2i", 0.0826, 0.6125, 0.0973], ["H", "2i", 0.0927, 0.7425, 0.2958], ["H", "2i", 0.1747, 0.3762, 0.7051], ["H", "2i", 0.162, 0.8577, 0.0513], ["H", "2i", 0.2086, 0.4075, 0.9756], ["H", "2i", 0.4094, 0.4489, 0.8094], ["H", "2i", 0.4192, 0.5917, 0.381], ["H", "2i", 0.476, 0.6994, 0.7573], ["H", "2i", 0.4808, 0.3147, 0.462], ["N", "2i", 0.2217, 0.1612, 0.4668], ["N", "2i", 0.236, 0.0654, 0.8889], ["N", "2i", 0.2464, 0.9186, 0.4932], ["N", "2i", 0.3012, 0.102, 0.5748], ["N", "2i", 0.3126, 0.9582, 0.5895], ["N", "2i", 0.3199, 0.1711, 0.8617], ["N", "2i", 0.37, 0.9317, 0.8771], ["N", "2i", 0.4935, 0.8865, 0.1675], ["S", "2i", 0.092, 0.0561, 0.2773], ["S", "2i", 0.2474, 0.1765, 0.1765]], "relaxed_in": "r²SCAN+rVV10", "starting_structure": "a measured one from the Crystallography Open Database"}, "ground_state": {"method": "r²SCAN+rVV10", "program": "dft", "energy_above_hull_meV_per_atom": 326, "magnetic_order": "none"}, "notes_on_the_results": {"notes": ["Electrons, whose edge lies at the zone-boundary point k = (0, 0.5, 0.5): 6.82 mₑ at 7° from [11−1], 11.7 at 24° from [011] and 77 at 31° from the normal to the bc plane, with a harmonic mean of 12.2. Their density-of-states mass, with all bands and valleys, is 7.22 mₑ. At the edge's own wavevector, the next band lies 0.20 eV higher. Among the states within 0.1 eV of the edge, that vertical distance falls to about 0.12 eV.", "Holes, whose edge lies at the zone-boundary point k = (0.5, 0.5, 0.5): 3.34 mₑ at 7° from a, 8.09 at 11° from the normal to the ac plane and 420 normal to the ab plane, with a harmonic mean of 7.05. Their density-of-states mass, with all bands and valleys, is 6.09 mₑ. At the edge's own wavevector, the next band lies 0.35 eV lower. Among the states within 0.1 eV of the edge, that vertical distance falls to about 0.06 eV.", "HSE06 puts the valence top at zone-boundary point k = (0.5, 0.5, 0), so the holes' masses may differ from these."], "on_the_method": {"known_error": "We have no test on crystals of molecules or on bands as narrow as its electrons' and holes', whose masses depend strongly on the functional, and whose real carriers often hop as small polarons."}}, "run_times": {"this_property": ["r²SCAN+rVV10 single point with band energies, 4 runs (68 atoms, 18 k-points): from 38 s (bands at 42 k-points) to 2.7 min (bands at 320 k-points) on 16 vCPUs (Intel Xeon), summing to 6.5 min.", "BoltzTraP2, band interpolation and Boltzmann transport (68 atoms, 7 bands, 296 irreducible k-points): 3 s on 4 vCPUs (AMD EPYC).", "Together these used 1.7 vCPU-hours."]}}